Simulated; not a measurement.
{"formula": "La6RhIr3", "space_group": "P2_1/m", "property": "Bader charges", "method": {"name": "r²SCAN, with Bader's analysis of the density", "program": "our DFT code", "known_error": "In our tests on over 100 crystals, our DFT code's and VASP's mean charges of an element differed by 0.01 e in the median, and by about 0.3 e at most, in perchlorates, where our DFT code's match a calculation with all the electrons."}, "notes": ["Sites are numbered by element in the order of the structure's list, and are given only where an element's atoms differ by 0.05 e or more.", "A Bader charge is not an oxidation state: in a salt it's usually smaller, and in an alloy it also counts how the atoms share the space.", "Our own script averages the atoms' charges, and gives any maximum of the density on a bond between two like atoms of a non-metal or metalloid to those atoms.", "Electrons between the atoms, as in an electride, count as an atom's unless the density has a maximum there.", "The values leave out spin–orbit coupling."], "values": {"mean_charges_e": {"La": 1.27, "Rh": -1.73, "Ir": -1.95}, "charges_of_unlike_sites_e": {"La1": 1.2, "La2": 1.32, "La3": 1.26, "La4": 1.28, "La5": 1.24, "La6": 1.29}, "mean_basin_volumes_Å3": {"La": 25.3, "Rh": 32.6, "Ir": 34.3}}, "structure": {"cell": {"a": 11.949, "b": 4.213, "c": 12.159, "beta": 110.02}, "sites": [["La", "2e", 0.0491, 0.25, 0.3981], ["La", "2e", 0.1008, 0.25, 0.9401], ["La", "2e", 0.3976, 0.25, 0.5543], ["La", "2e", 0.5731, 0.25, 0.9021], ["La", "2e", 0.7173, 0.25, 0.2409], ["La", "2e", 0.7606, 0.25, 0.7263], ["Rh", "2e", 0.4532, 0.25, 0.3134], ["Ir", "2e", 0.0646, 0.25, 0.1691], ["Ir", "2e", 0.3402, 0.25, 0.9211], ["Ir", "2e", 0.7983, 0.25, 0.4942]], "relaxed_in": "r²SCAN", "starting_structure": "a calculated one from the Alexandria database"}, "ground_state": {"method": "r²SCAN", "program": "our DFT code", "energy_above_hull_meV_per_atom": 21, "magnetic_order": "none"}, "run_times": {"this_property": ["Our DFT code, r²SCAN single point with Bader charges (20 atoms, 144 k-points): 45 s on 16 vCPUs (Intel Xeon)."]}}